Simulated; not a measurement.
{"material": "amorphous Al₈₃Hf₁₇ oxynitride with 43% N", "nominal_atomic_percent": {"Al": 36.02, "Hf": 7.38, "N": 24.34, "O": 32.27}, "how_its_cells_were_made": "The learned potential PET-MAD-S 1.6 cooled 6 melts of about 100 atoms (starting temperature 3500 to 4100 K) at 76 to 90 K/ps, with its pressure corrected to DFT's, to 45% of their starting temperature, and then to 300 K in a few ps. VASP, in r²SCAN+rVV10 without spin, then relaxed each glass's atoms and volume at 0 K. Springs kept the hot anions from pairing. So fast a quench leaves more disorder than a real glass has, and the composition may really crystallise or unmix.", "cell": "Number 1 of 6. One cell's values scatter about the glass's.", "atoms_in_the_cell": {"Al": 36, "Hf": 7, "N": 24, "O": 32}, "structure": {"method": "A learned potential's quench, last relaxed in r²SCAN+rVV10 by our DFT code.", "cubic_cell_side_angstrom": 10.328, "positions_angstrom": {"Al": [[9.83, 8.88, 3.11], [7.9, 0.64, 2.7], [1.09, 7.09, 10.01], [7.2, 2.37, 5.19], [0.27, 10.31, 0.6], [3.36, 7.15, 7.87], [5.55, 8.89, 3.46], [8.74, 2.09, 0.23], [1.52, 6.37, 2.47], [0.78, 4.18, 0.51], [10.19, 1.19, 4.84], [7.91, 7.44, 8.18], [0.5, 6.86, 6.88], [5.24, 7.53, 9.59], [2.28, 1.71, 9.82], [5.92, 5.41, 1.09], [6.97, 10.14, 8.55], [5.59, 7.19, 5.86], [1.4, 3.55, 5.84], [8.29, 7.19, 5.17], [7.76, 9.82, 5.59], [6.63, 5.42, 4.08], [8.6, 5.05, 9.75], [4.28, 3.21, 6.06], [7.14, 8.32, 1.05], [6.77, 4.57, 7.31], [3.99, 10.32, 8.95], [3.77, 7.45, 1.9], [3.12, 5.86, 5.04], [9.06, 6.08, 1.82], [3.4, 0.23, 1.9], [5.86, 2.09, 8.07], [4.88, 0.38, 5.9], [2.13, 1.1, 6.92], [1.08, 2.4, 2.38], [7.35, 3.66, 2.36]], "Hf": [[0.15, 9.73, 8.15], [3.77, 4.13, 9.01], [3.91, 3.78, 2.69], [9.61, 4.59, 4.57], [9.24, 2.24, 7.68], [2.17, 8.94, 4.66], [5.39, 1.78, 0.71]], "N": [[7.43, 2.76, 6.97], [4.13, 2.01, 9.41], [2.7, 2.81, 6.81], [3.75, 9.04, 2.99], [2.36, 6.86, 0.94], [7.61, 5.7, 8.43], [7.74, 5.0, 1.08], [4.47, 6.03, 8.82], [7.42, 2.01, 1.59], [4.23, 1.84, 2.41], [5.16, 3.72, 7.56], [9.67, 0.81, 9.52], [1.76, 0.95, 1.24], [7.8, 3.76, 4.16], [5.39, 0.31, 7.64], [2.16, 0.31, 8.57], [8.26, 0.97, 4.53], [6.97, 8.51, 9.46], [0.65, 2.78, 4.19], [5.51, 7.24, 1.12], [5.74, 4.64, 2.76], [3.78, 7.25, 6.04], [10.18, 5.76, 0.16], [0.3, 0.95, 6.63]], "O": [[5.99, 9.69, 5.0], [8.23, 6.17, 3.73], [1.16, 8.39, 6.27], [5.38, 2.0, 5.28], [1.77, 3.43, 9.57], [0.71, 10.17, 4.02], [1.65, 6.71, 8.28], [6.37, 5.55, 5.83], [1.53, 5.39, 5.67], [8.76, 8.73, 4.56], [8.97, 3.38, 9.34], [9.43, 10.27, 2.0], [2.03, 3.9, 1.86], [8.24, 10.25, 7.28], [7.19, 7.91, 6.48], [0.08, 5.39, 2.84], [3.11, 6.26, 3.32], [6.92, 1.42, 9.43], [4.82, 4.05, 0.52], [0.91, 7.83, 3.32], [8.73, 7.83, 1.78], [6.75, 9.59, 2.32], [10.06, 3.68, 6.49], [10.08, 2.87, 1.27], [9.49, 6.2, 5.9], [5.96, 7.27, 4.11], [3.14, 0.14, 5.68], [9.6, 7.84, 7.92], [3.81, 4.24, 4.73], [4.5, 10.23, 0.46], [0.56, 8.8, 10.07], [4.0, 8.54, 8.78]]}}, "density": {"method": "The volume that VASP's r²SCAN+rVV10 gave after the learned potential's quench.", "known_error": "It was 4% from the measured density (root mean square) in 45 oxide glasses and dense films.", "g_per_cm3": 4.63}, "thermal_conductivity": {"method": "Calculated by the harmonic theory of Allen and Feldman, in r²SCAN+rVV10 without spin, by our plane-wave PAW DFT code. That relaxed the cell's atoms again at its volume, to 0.003 eV/Å, and found its force constants by perturbation theory, at 500 eV and Γ. They were interpolated to 4×4×4 wavevectors, with the long-ranged forces of the Born charges. A mode's diffusivity sums its couplings to the others by the heat flux, and we gave that sum's delta function a Gaussian's standard deviation of 1.5 meV, which is four spacings of the lower half of the modes. The modes have Bose–Einstein statistics, and the structure is frozen at every temperature. Anharmonicity, the long free paths of sound waves, any electrons' heat and a film's interfaces are left out.", "known_error": "It usually reads low, and it failed its check on films. For about 55 bulk oxide glasses at room temperature, it gave a median 0.8 of the measured value, and 0.65 to 1.1 for eight in ten. About a quarter of those were measured as diffusivities, which we multiplied by our own heat capacities. For 19 oxide and nitride films the median was 0.8 too, but that range was 0.5 to 1.6, and it predicted the changes between one laboratory's films no better than assuming none. In–Zn and In–Ga–Zn oxides read 0.45 to 0.75, and no oxide of Hf or Zr could be checked. Other temperatures are nearly unchecked, and the cold values can be much lower still, as Si₃N₄'s was at 100 K.", "at_300_k_w_per_m_k": 1.14, "along_x_y_and_z_at_300_k_w_per_m_k": [1.13, 1.18, 1.1], "by_temperature_w_per_m_k": {"100 K": 0.408, "150 K": 0.666, "200 K": 0.869, "250 K": 1.02, "300 K": 1.14, "400 K": 1.28, "500 K": 1.37, "600 K": 1.42}}, "dielectric_response": {"method": "Perturbation theory in r²SCAN+rVV10 by our DFT code, on a shifted 2×2×2 mesh, with the ions' part from the harmonic modes at Γ. One soft mode can dominate that part in a cell.", "known_error": "These weren't themselves checked against measurements. In 356 oxide cells both constants were a median 2% above those of a method in VASP, whose static constant erred by about 25% against measured oxides. That one was 1.6 to 1.8 times too high for five of nine films with much La or Zr, and only 0.4 to 0.6 of the four highest measured constants, those of Nb₂O₅, SrTa₂O₆, LaLuO₃ and a bismuth borate.", "electronic_dielectric_constant": 3.95, "static_dielectric_constant": 12.1, "mean_born_charges_e": {"Al": 2.73, "Hf": 4.47, "N": -2.49, "O": -2.18}}, "run_times": ["r²SCAN+rVV10 relaxation, perturbation theory with a field and Allen–Feldman sums in our DFT code (99 atoms): 413 s on 16 vCPUs (AMD EPYC)."]}